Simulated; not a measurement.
{"formula": "MgMn2WO6", "space_group": "P2_1/c", "property": "lattice thermal conductivity", "of": {"temperature_K": 300}, "method": {"name": "the phonons' Boltzmann equation with three-phonon, four-phonon and isotope scattering but none by spins, and wave-like tunnelling between branches, on forces from r²SCAN+U", "program": "The DFT code, phono3py 4.13 and FourPhonon 1.3, with our own scripts for the force constants", "known_error": "In our test of r²SCAN near 300 K on 7 crystals with such strongly damped phonons, it was typically a factor of 1.4 from the measured value, and mostly too low. None of those was a metal or a magnet, or held hydrogen."}, "notes": ["The crystal is taken as perfectly ordered, and any mixing of its elements on one kind of site, as in a solid solution, would usually lower the conductivity, and greatly if their masses differ widely.", "The conductivity is a mean over directions, for the perfect lattice as it is at 0 K, whether or not that survives to this temperature.", "The force constants were fitted to the forces in 70 randomly displaced supercells, with Born charges found by perturbation theory with PBEsol+U, on the crystal as relaxed in that, with a U of 3.9 eV on Mn and 6.2 eV on W.", "The forces are those of the antiferromagnetic state that was calculated, at 0 K. Heat that the spins carry is left out, and so is their scattering of phonons. That scattering would lower the lattice's part, above all where the spins are disordered. In our test at 300 K, MnF₂, MnO and MnTe, and NiO and Fe₂O₃ with a U, came out at 0.7 to 1.4 times their measured conductivities, but Cr₂O₃ at 3.4 times.", "The strongest bonds set the cubic forces' share, which says little of a loosely held atom.", "The carriers' medians are weighted by the heat that each mode carries, and that of the free path needn't be the product of the other two. These medians follow whichever modes still carry the heat, so more scattering can raise them.", "Branches are counted from the lowest at each wavevector.", "The phonons' mesh has 315 wavevectors, and a listed mode's share of the heat is that of all its equivalent wavevectors together. The modes nearest Γ also stand for the longer waves that the mesh misses, so their shares, and those of the lowest frequencies, depend on the mesh. The four-phonon rates are sampled at random, so the lifetime and share of a mode that is scattered mostly that way can be far off.", "Tunnelling between branches is in the conductivity, and is left out of the shares of the heat and of the medians.", "An element's sites are numbered in the order in which the structure lists them.", "The heat capacity and the diffusivity too are the vibrations' alone.", "Wavevectors q are in the reciprocal axes of the conventional cell.", "The values leave out spin–orbit coupling.", "The remaining notes are on the crystal's structure and ground state.", "In our tests on oxides of divalent Mn or Ni, the gap in r²SCAN with a U was mostly too narrow, by up to 1.8 eV.", "With spin–orbit coupling a gap in r²SCAN+U is usually too narrow, so it needn't be nearer the real one than the gap without.", "r²SCAN+U can choose the wrong magnetic order, or give one to a crystal that really has none."], "caution": "Some of these results are doubtful; see the notes after them.", "structure": {"cell": {"a": 5.212, "b": 5.395, "c": 9.237, "beta": 124.37}, "sites": [["Mg", "2a", 0, 0, 0], ["Mn", "4e", 0.2578, 0.0499, 0.7472], ["W", "2d", 0.5, 0, 0.5], ["O", "4e", 0.1433, 0.0559, 0.2618], ["O", "4e", 0.2521, 0.6816, 0.0563], ["O", "4e", 0.3963, 0.2011, 0.0692]], "relaxed_in": "r²SCAN+U (U = 1.7 eV on Mn and 3 eV on W)", "starting_structure": "a calculated one from the Open Quantum Materials Database"}, "values": {"conductivity_W_per_m_K": 2.4, "conductivity_by_axis_W_per_m_K": {"a": 2.2, "b": 2.2, "c": 2.7}, "principal_conductivities_W_per_m_K": [2.2, 2.2, 2.7], "isotopically_pure_conductivity_W_per_m_K": 2.4, "conductivity_in_100_nm_grains_W_per_m_K": 2.0, "conductivity_by_axis_within_one_100_nm_grain_W_per_m_K": {"a": 1.9, "b": 2.0, "c": 2.2}, "frequency_below_which_heat_is_carried_in_100_nm_grains_cm-1": {"50%": 71, "90%": 304}, "percent_of_heat_by_the_lowest_three_branches_in_100_nm_grains": 53, "lattice_thermal_diffusivity_mm2_per_s": 0.79, "isochoric_heat_capacity_MJ_per_m3_K": 3.01, "heat_carriers": {"median_free_path_nm": 12, "median_speed_km_per_s": 2.7, "median_lifetime_ps": 5.2, "percent_of_heat_capacity_that_carries_half_the_heat": 0.58}, "frequency_below_which_heat_is_carried_cm-1": {"50%": 59, "90%": 267}, "percent_of_heat_by_frequency_cm-1": {"0 to 50": 38, "50 to 100": 32, "100 to 150": 9, "150 to 200": 6, "200 to 250": 3, "250 to 300": 3, "300 to 350": 2, "350 to 400": 2, "over 400": 4}, "percent_of_heat_by_branch": {"1": 22, "2": 28, "3": 12, "4": 4, "5": 3, "6": 2, "7 to 60": 28}, "modes_that_carry_the_most_heat": [{"branch": 2, "at": "q = (0, 0, 1/5)", "equivalent_wavevectors": 2, "frequency_cm-1": 32, "speed_km_per_s": 3.5, "lifetime_ps": 40, "percent_of_heat": 5.9}, {"branch": 3, "at": "q = (0, 0, 1/5)", "equivalent_wavevectors": 2, "frequency_cm-1": 54, "speed_km_per_s": 5.8, "lifetime_ps": 7.5, "percent_of_heat": 3.1}, {"branch": 3, "at": "q = (1/9, 0, −2/9)", "equivalent_wavevectors": 2, "frequency_cm-1": 52, "speed_km_per_s": 5.6, "lifetime_ps": 7.1, "percent_of_heat": 2.7}, {"branch": 2, "at": "q = (1/9, 0, −1/45)", "equivalent_wavevectors": 2, "frequency_cm-1": 26, "speed_km_per_s": 3.2, "lifetime_ps": 23, "percent_of_heat": 2.6}, {"branch": 2, "at": "q = (0, 1/7, 0)", "equivalent_wavevectors": 2, "frequency_cm-1": 31, "speed_km_per_s": 3.3, "lifetime_ps": 17, "percent_of_heat": 2.6}, {"branch": 1, "at": "q = (0, 1/7, 1/5)", "equivalent_wavevectors": 4, "frequency_cm-1": 41, "speed_km_per_s": 2.9, "lifetime_ps": 14, "percent_of_heat": 2.5}, {"branch": 1, "at": "q = (0, 1/7, 0)", "equivalent_wavevectors": 2, "frequency_cm-1": 28, "speed_km_per_s": 3.1, "lifetime_ps": 18, "percent_of_heat": 2.5}, {"branch": 1, "at": "q = (1/9, 0, −1/45)", "equivalent_wavevectors": 2, "frequency_cm-1": 24, "speed_km_per_s": 3.0, "lifetime_ps": 23, "percent_of_heat": 2.3}], "heat_capacity_weighted_anharmonic_linewidth_percent_of_frequency": 4.1, "cubic_forces_at_classical_thermal_displacements_percent_of_harmonic": 16, "four_phonon_percent_of_heat_carrying_phonons_scattering": 21, "tunnelling_percent_of_conductivity": 26}, "ground_state": {"method": "r²SCAN+U", "program": "dft", "energy_above_hull_meV_per_atom": 22, "magnetic_order": "antiferromagnetic"}, "notes_on_the_results": {"notes": ["The direction of the lowest principal value lies 15° from a.", "The conductivity would be 23% higher without four-phonon scattering, and unchanged in the relaxation-time approximation.", "Our own correction for the longest sound waves, which phono3py's mesh samples poorly, gives 13% of the conductivity.", "The grains' walls are taken to scatter every phonon. The conductivity in grains includes 0.62 W/(m K) of tunnelling, which was calculated again with the walls' scattering added to the modes' widths. The values by axis within one grain include tunnelling.", "Tunnelling isn't calculated again for the mean values without four-phonon scattering and with one isotope of each element, but is held at 0.62 W/(m K).", "By the fitted force constants, the lowest optical mode at Γ is 50 cm⁻¹, with 43% of its kinetic energy on O (21% on O2 and 21% on O3), 34% on W and 21% on Mn; and the lowest mode of the waves that double the cell, at q = (1/2, 1/2, 1/2), is 52 cm⁻¹, with 49% of its kinetic energy on Mn, 32% on W and 18% on O. A mode can be low because its atoms are heavy, so these shares needn't show which atom is held most loosely.", "At 300 K its phonons are strongly damped. Heat then also shifts their frequencies, which is left out, and can change the value by a third or more.", "A separate calculation of its harmonic spectrum, by frozen waves, found no imaginary mode at its own wavevectors."]}, "run_times": {"this_property": ["Drawing of randomly displaced supercells: 2 s on 4 vCPUs (Intel Xeon).", "r²SCAN+U single point, 74 runs (spin-polarised): from 13 s (60 atoms, 6 k-points) to 87 s (100 atoms, 2×2×2 k-mesh) on 16 vCPUs, summing to 40 min.", "PBEsol+U single point (20 atoms, 48 k-points, spin-polarised): 21 s on 4 vCPUs (Intel Xeon).", "PBEsol+U single point (20 atoms, 200 k-points, spin-polarised): 31 s on 16 vCPUs (Intel Xeon).", "PBEsol+U relaxation (20 atoms, 48 k-points, spin-polarised, 5 steps): 16 s on 16 vCPUs (Intel Xeon).", "PBEsol+U single point with band energies, 3 runs (20 atoms, 200 k-points, spin-polarised): from 31 s (bands at 60 k-points) to 41 s (bands at 104 k-points) on 16 vCPUs (Intel Xeon), summing to 1.9 min.", "PBEsol+U DFPT permittivity and Born charges with their ground state (20 atoms, 72 k-points, further k-points of its own for the field's response, spin-polarised): 89 s on 16 vCPUs (AMD EPYC).", "phono3py and FourPhonon, phonon Boltzmann transport with three-phonon scattering and randomly sampled four-phonon processes, after a fit of force constants to given forces (20 atoms, 315 three-phonon q-points): 7.8 min on 16 vCPUs (AMD EPYC).", "Together these used 14 vCPU-hours."]}}